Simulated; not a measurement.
{"formula": "K4TlPu3O12", "space_group": "Fmmm", "property": "effective masses", "method": {"name": "r²SCAN without spin–orbit coupling or phonons, as the bare bands' conductivity masses, averaged over each edge's carriers at 300 K", "program": "The DFT code and BoltzTraP2 26.3.1"}, "notes": ["A carrier's mass is the harmonic mean over directions.", "The distance to the next band is the least at one k-point, among the states within 0.1 eV of the edge.", "The moments are held in their order, which a real crystal may have lost at 300 K. Another order, even of nearly the same energy, can halve or double a heavy mass.", "Values are capped at 50 mₑ. A heavier mass is only rough, and the interpolation's noise can make it far too light.", "In reality an actinide's 5f bands are much changed by spin–orbit coupling and by correlation, which are left out, so the figures for any edge that is made of them are only a rough guide.", "The remaining notes are on the crystal's structure and ground state.", "A partly filled 5f shell has several states in r²SCAN, and a calculation can end in one that is up to 0.1 eV per atom above the lowest, with another gap and another ranking of the magnetic orders. An order of the 5f electrons can distort a crystal far more here than it really does: in our tests it strained a cubic one by 3.5%.", "r²SCAN puts the filled 5f levels of plutonium too high and the empty ones too low, so the real gap may be much wider than r²SCAN's, as it was by 1.5 to 2 eV in our tests of three dioxides.", "With spin–orbit coupling a gap in r²SCAN is usually too narrow, so it needn't be nearer the real one than the gap without.", "r²SCAN can choose the wrong magnetic order, or give one to a crystal that really has none."], "caution": "Some of these results are doubtful; see the notes after them.", "values": {"electron_mass_mₑ": 4.8, "electron_masses_by_direction_mₑ": {"along b": 3.1, "along a": 4.1, "along c": 16}, "electron_density_of_states_mass_mₑ": 3.8, "effective_density_of_conduction_states_at_300_K_per_cm3": 1.8e+20, "distance_to_the_next_conduction_band_of_its_spin_eV": 0.07, "hole_mass_mₑ": 8.0, "hole_masses_by_direction_mₑ": {"along a": 2.8, "along b": "over 50", "along c": "over 50"}, "hole_density_of_states_mass_mₑ": 9.2, "effective_density_of_valence_states_at_300_K_per_cm3": 7e+20, "distance_to_the_next_valence_band_of_its_spin_eV": 0.09}, "structure": {"cell": {"a": 8.717, "b": 12.163, "c": 12.482}, "sites": [["K", "8d", 0.25, 0, 0.25], ["K", "8e", 0.25, 0.25, 0], ["Tl", "4a", 0, 0, 0], ["Pu", "4b", 0, 0, 0.5], ["Pu", "8c", 0, 0.25, 0.25], ["O", "8f", 0.25, 0.25, 0.25], ["O", "8g", 0.2879, 0, 0], ["O", "16m", 0, 0.1234, 0.3821], ["O", "16m", 0, 0.1371, 0.1531]], "relaxed_in": "r²SCAN", "starting_structure": "a calculated one from the Alexandria database"}, "ground_state": {"method": "r²SCAN", "program": "dft", "energy_above_hull_meV_per_atom": 41, "magnetic_order": "antiferromagnetic"}, "notes_on_the_results": {"notes": ["Holes: 2.82 mₑ along a, 50 along b and 1800 along c, with a harmonic mean of 7.99. Their density-of-states mass, with all bands and valleys, is 9.17 mₑ. At the edge's own wavevector, the next band of its spin lies 0.13 eV lower. Among the states within 0.1 eV of the edge, that vertical distance falls to about 0.09 eV.", "The gap of these bands, 0.67 eV, is well under HSE06's, 1.42, so their edges may be other states than the real ones, or have other shapes.", "The magnetic cell is twice as large as the crystal's primitive cell. That folds the bands, so the next band can be the same one, brought from another wavevector.", "The remaining notes are on the crystal's structure and ground state.", "The crystal's relaxation began in space group Im-3m with 20 atoms in the primitive cell, and didn't keep that symmetry.", "The ground state's moments on plutonium are the spins alone, without the orbital moments that spin–orbit coupling brings. The real moments on plutonium, and their order, may be quite different, or they may vanish.", "The ground state's band edges weren't searched for again with spin–orbit coupling, so its gap with that may be too wide."], "on_the_method": {"known_error": "We have no test on magnets or on bands as narrow as its electrons' and holes', whose masses depend strongly on the functional, and whose real carriers often hop as small polarons."}}, "run_times": {"this_property": ["r²SCAN single point with band energies, 8 runs (40 atoms, 128 k-points, spin-polarised): from 4.7 min (bands at 1 k-point) to 26 min (bands at 156 k-points) on 16 vCPUs, summing to 2.5 h.", "BoltzTraP2, band interpolation and Boltzmann transport (40 atoms, 18 bands, 308 irreducible k-points): 5 s on 4 vCPUs (Intel Xeon).", "Together these used 40 vCPU-hours."]}}